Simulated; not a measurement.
{"formula": "LiH", "space_group": "Fm-3m", "property": "the electronic and static permittivities, Born charges and optical vibrations at Γ", "method": {"name": "the dielectric response, starting from the crystal as relaxed in PBEsol", "program": "our DFT code", "run_in": "PBEsol", "as_run": ["Our DFT code calculated the response to a field and the vibrations at Γ by perturbation theory in PBEsol, for the relaxed crystal. The k-mesh may be coarse for the vibrations. It wasn't refined further, since a small error in their forces would change the static permittivity by under 4%."], "by_quantity": ["birefringence: PBEsol, of the electrons alone, at long wavelengths; in size", "refractive index: PBEsol, of the electrons alone, at long wavelengths"], "in_general": "Perturbation theory gives the electronic permittivity and, except in most magnets, the Born charges. Where it can't take the ground state's functional, another stands in. Harmonic vibrations give the ions' part. Against measurements, r²SCAN's electronic permittivity was typically 5% off (HSE06's 2%), at worst 31% high or 66% low, and the top frequency 3%. Across 120 crystals, r²SCAN's static permittivity was typically 4% off below 20, and 21% above. Our DFT code gives the electrons' response and force constants. A repeat uses VASP. Our own scripts take slopes where runs give only forces or Berry phases, impose symmetry and sum rules, find the modes, and apply Gonze and Lee's formulas."}, "caution": "Some of these results are doubtful; see the notes after them.", "structure": {"cell": {"a": 3.979}, "sites": [["Li", "4a", 0, 0, 0], ["H", "4b", 0.5, 0.5, 0.5]], "relaxed_in": "PBEsol", "starting_structure": "a measured one, of the deuterated compound, from the Crystallography Open Database"}, "values": {"electronic_permittivity": 4.69, "static_permittivity": 14.2, "refractive_index": 2.167, "birefringence": 0, "lowest_optical_vibration_at_Γ_in_cm⁻¹": 621, "highest_vibration_at_Γ_without_the_longitudinal_shift_in_cm⁻¹": 621, "highest_vibration_at_Γ_with_the_longitudinal_shift_in_cm⁻¹": 1080}, "notes_on_the_results": {"notes": ["Our DFT code calculated the response to a field and the vibrations at Γ by perturbation theory in PBEsol, for the relaxed crystal. The k-mesh may be coarse for the vibrations. It wasn't refined further, since a small error in their forces would change the static permittivity by under 4%.", "Electronic permittivity ε∞, with the ions held: 4.69. Well below the gap and above the vibrations, the mean gives a refractive index of 2.167.", "Born charges in e, as means over directions: Li +1.02, H −1.02.", "Static permittivity, with the ions free and the cell held: 14.2. The ions' part comes from the vibration at 621 cm⁻¹, whose kinetic energy is 87% H and 13% Li.", "Optical vibrations at Γ, without the longitudinal shift, in cm⁻¹: 621* (×3). Those marked * are infrared-active. With the field that a long polar wave brings, the highest frequency in any direction is 1080 cm⁻¹."]}, "run_times": {"this_calculation": ["Our DFT code, PBEsol DFPT Γ-point phonons, permittivity and Born charges with their ground state (2 atoms, 10×10×10 k-mesh, 12×12×12 k-mesh for the field's response in a reduced basis): 3 s on 4 vCPUs (Intel Xeon)."]}}